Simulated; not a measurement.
{"formula": "K3Pm2DyS6", "space_group": "C2/m", "property": "relaxed structure and formation energy", "method": {"name": "r²SCAN+rVV10", "program": "our DFT code"}, "notes": ["A learned potential took the relaxation's first steps, and DFT finished it. No distortion of lower symmetry was looked for, except any that an order of spins or orbitals brings, so the crystal may be unstable against one.", "The hull is built from a list of measured and predicted phases of these elements, in the same method. Most of those were relaxed by a learned potential and then loosely by DFT, which in a few left the potential's cell as it was.", "The density takes Pm's mass number as 145.", "A label such as K1 counts that element's sites, in the structure's order.", "The formation energy is relative to bcc K, double hcp Pm, hcp Dy (taken without spin, though weak 5d moments would lower that metal by about 20 meV per atom in r²SCAN with 4f frozen) and orthorhombic S₈.", "Our list of phases has no other structure of this formula, so none was compared.", "Pm and Dy are calculated as trivalent, with their 4f electrons held in the core, so those moments and levels are left out. Their PAW files are pslibrary's, regenerated with an added f projector that was set by agreement with VASP.", "Holding 4f in the core leaves false steps in formation energy from one lanthanide to the next. The energy above the hull mostly cancels these steps. A frozen 4f shell overstates the lanthanides' contraction. In our r²SCAN tests against measured cells, insulators' volumes were typically 2% too large with Pr or Nd and 1 to 2% too small with Dy to Tm, against 0.5% too large with Y, La or Lu.", "Promethium has no stable isotope, so this crystal is radioactive.", "The gap in r²SCAN+rVV10 is usually too narrow, but the 4f levels that are left out, above all Pr's and Tb's, can really lie inside a wide gap, and make the real one narrower still."], "values": {"formation_energy_eV_per_atom": -2.176, "energy_above_hull_meV_per_atom": 2, "band_gap_eV": 2.56, "gap_is_direct": false, "least_direct_gap_eV": 2.9, "density_g_per_cm3": 3.98, "volume_Å3_per_atom": 26.47, "magnetic_order_without_4f_moments": "none", "dimensions_of_bonding": 3, "is_polar": false, "nearest_neighbours_Å": {"Dy–S": 2.77, "Pm–S": 2.83, "K–S": 3.16}, "neighbours": {"K1": "6 S (4 at 3.16 and 2 at 3.22 Å) [KS₆ octahedron, angles 79 to 101°]", "K2": "6 S (2 at 3.16, 2 at 3.17 and 2 at 3.21 Å) [KS₆ octahedron, angles 79 to 100°]", "Pm": "6 S at 2.83 Å [PmS₆ octahedron, angles 85 to 94°]", "Dy": "6 S at 2.77 Å [DyS₆ octahedron, angles 87 to 93°]", "S1": "1 Dy at 2.77 Å, 2 Pm at 2.83 Å and 3 K (2 at 3.17 and 1 at 3.22 Å)", "S2": "1 Dy at 2.77 Å, 2 Pm at 2.83 Å and 3 K (2 at 3.16 and 1 at 3.21 Å)"}, "lowest_mixture_of_other_formulas": [{"formula": "KPmS2", "space_group": "R-3m", "share_of_atoms": 0.667, "formation_energy_eV_per_atom": -2.164, "structure_is_by_analogy": true}, {"formula": "KDyS2", "space_group": "R-3m", "share_of_atoms": 0.333, "formation_energy_eV_per_atom": -2.206, "structure_is_from": "the Materials Project"}], "energy_above_that_mixture_meV_per_atom": 2}, "structure": {"cell": {"a": 7.098, "b": 12.295, "c": 7.653, "beta": 108.02}, "sites": [["K", "2a", 0, 0, 0], ["K", "4g", 0, 0.3324, 0], ["Pm", "4h", 0, 0.1665, 0.5], ["Dy", "2d", 0, 0.5, 0.5], ["S", "4i", 0.2431, 0, 0.7078], ["S", "8j", 0.2324, 0.3368, 0.7077]], "relaxed_in": "r²SCAN+rVV10", "before_relaxation": {"source": "a calculated one from the Alexandria database", "space_group": "C2/m", "cell": {"a": 7.149, "b": 12.383, "c": 7.765, "beta": 107.88}, "sites": [["K", "2a", 0, 0, 0], ["K", "4g", 0, 0.3327, 0], ["Pm", "4h", 0, 0.1666, 0.5], ["Dy", "2d", 0, 0.5, 0.5], ["S", "4i", 0.2415, 0, 0.7046], ["S", "8j", 0.2317, 0.3366, 0.7047]]}}, "notes_on_the_results": {"notes": ["Through its 6 S, Pm shares edges with 3 Pm and 3 Dy. Through its 6 S, Dy shares edges with 6 Pm. That count leaves out K.", "No moments survive from a start with parallel spins.", "The band gap is indirect, from Γ to the zone-boundary point k = (0, 1, 0). The least direct gap lies at a point near k = (0, 0.89, 0). Here k is in the reciprocal axes of the conventional cell."], "on_the_method": {"known_error": "On compounds with a large volume per atom in our tests, it missed measured formation enthalpies by 0.06 eV per atom and volumes by 1.7% on average. Its competing phases and elements may have used any of our builds. Put on one zero, their energies agreed within 0.13 meV per atom in nine of ten, but about one magnetic run in fifty ended in another state."}}, "run_times": {"relaxation_and_ground_state": ["The learned potential PET-OMat, first guess at the structure, which DFT may not use (12 atoms): 10 s on 4 vCPUs (AMD EPYC).", "Our DFT code, r²SCAN+rVV10 single point (12 atoms, 30 k-points, spin-polarised): 22 s on 4 vCPUs (Intel Xeon).", "Our DFT code, r²SCAN+rVV10 single point (12 atoms, 135 k-points): 8 s on 16 vCPUs (Intel Xeon).", "Our DFT code, r²SCAN+rVV10 relaxation (12 atoms, 30 k-points, 5 steps): 9 s on 16 vCPUs (Intel Xeon).", "Our DFT code, r²SCAN+rVV10 single point with band energies (12 atoms, 30 k-points, bands at 77 k-points): 5 s on 16 vCPUs (AMD EPYC).", "Our DFT code, r²SCAN+rVV10 single point with band energies, 2 runs (12 atoms, 30 k-points): 12 s (bands at 10 k-points) and 17 s (bands at 18 k-points) on 4 vCPUs (Intel Xeon).", "Together these used 9.9 vCPU-minutes."]}}